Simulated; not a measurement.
{"formula": "Pd2Cm2O7", "space_group": "Fd-3m", "property": "refractive index and optical absorption", "method": {"name": "r²SCAN by independent particles, moved to HSE06's gap, without excitons, local fields, phonons or spin–orbit coupling", "program": "dft", "known_error": "In our test on PbTe, whose gap spin–orbit coupling nearly closes, this method falsely made it a solar cell of 28% efficiency."}, "notes": ["The onsets share the error of HSE06's gap. We have no test on such magnets, and in our tests on four magnetic dioxides of actinides HSE06 missed the measured gap by 0.3 eV on average.", "The remaining notes are on the crystal's structure and ground state.", "Nearly all the compounds of Cm from which the hull is built are copies of like elements' compounds, so a missing competing phase is likelier than usual.", "The ground state's two gaps alone don't show whether spin–orbit coupling has inverted the bands.", "With spin–orbit coupling a gap in r²SCAN is usually too narrow, unless the bands are inverted, so it needn't be nearer the real one than the gap without.", "r²SCAN can choose the wrong magnetic order, or give one to a crystal that really has none."], "caution": "Some of these results are doubtful; see the notes after them.", "values": {"refractive_index_at_long_wavelengths": 2.93, "electronic_permittivity": 8.56, "refractive_index_at_589_nm": 3.42, "abbe_number": null, "onset_of_direct_absorption_at_1_per_μm_eV": 1.58, "onset_above_band_gap_eV": 0.05, "onset_of_direct_absorption_at_10_per_μm_eV": 2.0, "direct_absorption_at_589_nm_per_μm": 13, "efficiency_of_an_ideal_solar_cell_0.5_μm_thick_by_direct_absorption_percent": 29.3}, "structure": {"origin_choice": 2, "cell": {"a": 10.34}, "sites": [["Pd", "16c", 0, 0, 0], ["Cm", "16d", 0.5, 0.5, 0.5], ["O", "8b", 0.375, 0.375, 0.375], ["O", "48f", 0.3348, 0.125, 0.125]], "relaxed_in": "r²SCAN", "starting_structure": "a guess, made by putting other elements into another crystal's structure, with its cell estimated from like compounds, by learned potentials and a fit to DFT's volumes"}, "ground_state": {"method": "r²SCAN", "program": "dft", "energy_above_hull_meV_per_atom": 0, "magnetic_order": "antiferromagnetic"}, "notes_on_the_results": {"notes": ["Spin–orbit coupling takes much of r²SCAN's gap, so this spectrum, which lacks it, may be far from the real one.", "Every transition is moved up by 1.08 eV, which makes the least direct gap 1.57 eV, as in HSE06. The band gap in HSE06 is 1.52 eV, and without phonons nothing is absorbed between the two.", "The transition across r²SCAN's least direct gap, at Γ, is weak: its Kane energy 2|p|²/m is 0.28 eV, as a mean over polarisations. That is summed over the 2 transitions within about 0.03 eV of the lowest. The first transition at that point whose mean Kane energy is 1 eV or more lies 2.33 eV higher.", "Some polarisation reaches 1 per μm at 1.57 eV, and at 1.71 eV all of them do, a spread of 0.13 eV.", "Up to 9 eV, the mean ε₂, smoothed by 0.1 eV, has peaks of 12 at 4.0 eV and 9.5 at 5.1 eV.", "Light of 589 nm lies above the direct gap, so the index there is the real part of a complex one, which we haven't tested and which can change fast with the wavelength. The mean index doesn't rise from 656 nm to 486, where it is 3.40 and 3.03, so it has no Abbe number.", "Sunlight (AM1.5G) offers 28.2 mA/cm² above the band gap of 1.52 eV, of which a film 500 nm thick on a mirror, with no reflection at its front, absorbs 26.0. With only the radiative loss of a perfect absorber with that gap, a film's efficiency would be 29.3%. That is as uncertain as the absorption near the edge.", "The shift exceeds the gap that it corrects, so the strength of the absorption near the edge is uncertain. Where that absorption is strong, the index is uncertain too, even at long wavelengths. In a magnet one shift for all transitions is crude, and those within an ion's own shell, which colour many such crystals, are missing. Its magnetic order, with its orbitals, has less symmetry than the given structure, and so adds to any difference between polarisations. Domains, or warmth, would average that part out. With Cm, spin–orbit coupling could lower the edge by anything from almost nothing to about 1.2 eV, and no value from this spectrum is corrected for that. If p, d or f levels of Cm form a band edge, spin–orbit coupling mixes them, which can brighten a weak or forbidden transition, though not one that parity forbids, and can shrink the spread between polarisations. r²SCAN misplaces the f levels of Cm, so the transitions from or to them are unreliable.", "The order of its spins splits polarisations that the given structure makes alike, so the spread of the onsets is unsure, and the birefringence may owe something to that order.", "The remaining notes are on the crystal's structure and ground state.", "In r²SCAN, a gap as narrow as this crystal's is often half the real one, or less."]}, "run_times": {"this_property": ["HSE06 single point with band energies (22 atoms, 3×3×3 k-mesh, bands at 4 k-points, spin-polarised): 3.8 min on 16 vCPUs (Intel Xeon).", "r²SCAN single point with independent-particle optics, 2 runs (22 atoms, 5×5×5 k-mesh, spin-polarised): 19 s (1 k-point for the optics, 94 empty bands) and 13 min (130 empty bands, k·p interpolation between the k-points) on 16 vCPUs.", "Together these used 4.6 vCPU-hours."]}}